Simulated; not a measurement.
{"film": "amorphous Ga–Zn oxide (Ga:Zn = 5:1)", "defect": "two H in an oxygen vacancy", "method": "Plane-wave PAW DFT in VASP 6.6.1, with the potentials In_d, Ga_d_GW, Zn, O and H, at 450 eV, in a periodic amorphous cell of about 72 metal atoms, made self-consistent at the one k-point (¼, ¼, ¼). Each run begins with a rough one in PBEsol, which in a charged cell gives a BRMIX warning, as it starts from neutral atoms. Every run is a single point at a structure that r²SCAN relaxed in our DFT code, in a cell that a learned potential had quenched. A defect's structure is a minimum from a search about one site. It needn't be the lowest there, nor its charge the stable one. The cell has one defect for about 100 O, and a uniform background cancels any charge. Its O are matched to the perfect film's by the least movement, which also names any vacant site, and a distance from the defect is from the nearest of that site and its H. r²SCAN and LAK are meta-GGAs, and HSE06 is a screened hybrid. A shift is a core electron's binding energy, as XPS sees it, less its element's mean in the perfect cell. An initial-state shift has no hole, and is that of the depth of r²SCAN's 1s level, for the metals too. A shift with the hole comes from the cost in total energy of taking an electron from one atom's O 1s, In 3d, Ga 2p or Zn 2p shell and out of the cell, while the valence electrons relax, without spin, and the atoms and the other core electrons are held. That cost less the 1s level's depth is set against its mean over eight O, or two atoms of that metal, drawn at random from the perfect cell, and the difference is added to the initial-state shift. A defect's cell is aligned with the perfect one on the levels of the half of the atoms that lie furthest from the defect. The atoms described are any hydroxyl's O, the nearest metal to any H on metal and, where electrons are trapped, the nearby metal or pair of metals whose spheres gain most s electrons in r²SCAN. Beside an H, those must also match the metals that hold the electrons in our DFT code. If that leaves no O or no metal, the most changed one is added, which is that within 4 Å whose 1s level the defect moves most, up or down. In, Ga and Zn count as bonded to O within 2.65, 2.35 and 2.5 Å, and to H within 2.45, 2.2 and 2.25, and H to O within 1.3.", "film's_making": "The film is modelled by 8 cubic, periodic and stoichiometric cells of 174 atoms, with no surface and no hydrogen of their own. A learned potential cooled each from a melt, at 10 K/ps from 1,900 to 700 K, at no pressure. r²SCAN relaxed the cells to zero pressure, though a cube keeps a shear stress of about 1 GPa, and aged them: it put a vacancy (neutral, and +2) or a proton at each O, or a hydride beside each metal atom, relaxed, undid that and relaxed again, and kept any form that was over 0.04 eV lower with no O–O or metal–metal bond. A wider search can still find lower ones. A sputtered or ALD film isn't made so, and its structure may differ.", "known_errors": "An initial-state shift can have the wrong sign beside a defect: in our first 450 or so defects, r²SCAN's hole added 0.4 to 1.0 eV at a hydroxyl, and took 0.3 to 1.0 eV from a metal with trapped electrons, 0.2 ± 0.1 from a hydride's metal and 0.1 ± 0.2 from an O beside a vacancy. Beside a charged defect that was alone, with no free carriers, the shifts would be roughly 0.2 eV higher for each positive charge and lower for each negative one, which can be 100% of them, and that isn't added. The few drawn atoms leave the zero of the shifts with a hole unsure by about 0.04 eV, or 8% of a shift of 0.5 eV. In five defects' cells, a cutoff of 600 eV or four k-points moved r²SCAN's shifts by at most 0.01 eV, or 2% of their mean size. Between gases, such shifts were within about 5% of those of PySCF with all electrons, though each metal had only two or three gases. No larger cell was tried, and no second code has repeated a film.", "lab_check": "Against hydroxyls' measured O 1s shifts in eight crystalline hydroxides and oxyhydroxides, r²SCAN's were 14% (0.16 eV) off on average, mostly too small, which passes our bar of 25%. LAK's and HSE06's were 12% off. In amorphous InGaZnO₄, ZnGa₂O₄ and ZnAl₂O₄, seven separations of O 1s from a metal's line, less the same in that metal's own oxide, were 92% (0.23 eV) off in r²SCAN, which misses that bar, though the sources themselves scatter by 0.1 to 0.3 eV. The shifts of metal–metal bonds in GaSe and InSe had the right sign and were 33% too small, but are too few for a test. No shift at a vacancy or a hydride was checked.", "series": "XPS shifts: pairs of H in oxygen vacancies in amorphous Ga–Zn oxide (Ga:Zn = 5:1)", "cell": {"name": "cell 6, site 113", "atoms_with_no_defect": "Ga60 Zn12 O102", "side_Å": 12.78, "film's_density_g/cm³": 5.2}, "charge": "0", "hydrogen_is": "two H on metals", "metals_about_the_vacant_site_in_the_perfect_film": "Ga3", "atoms_within_4_Å_of_the_defect_or_described_below,_by_their_numbers_in_this_cell,_xyz_in_Å": "the vacant site: 0.85 -0.43 -1.12; H 173: 0.00 0.00 0.00; H 174: 1.22 -0.34 -1.71; Ga 0: -0.99 -0.65 -1.01; Ga 54: 1.48 1.13 -1.11; Ga 59: 2.04 -1.49 -2.76; O 96: 1.50 1.80 0.65; O 155: 2.38 0.03 -3.85; O 73: 0.88 -0.84 2.17; Ga 27: 0.81 0.99 2.16; O 161: 3.39 -1.60 -1.49; O 86: 0.65 -2.63 -2.67; O 127: -2.44 0.44 -0.75; O 152: 3.27 1.33 -1.45; O 104: -1.36 -2.27 -0.21; O 79: 0.30 2.14 -2.07; O 142: -1.53 -0.93 -2.77; O 83: 1.95 -3.06 0.46; Ga 35: 3.85 1.02 -3.20; Ga 14: 0.06 -3.36 0.26; O 77: -1.47 3.01 0.28; O 158: -0.71 1.93 2.69; Ga 5: 2.46 -1.68 1.62; Ga 58: 4.46 -0.16 -0.68; Zn 69: 0.45 2.06 -4.04; Ga 24: -0.69 -2.15 -4.01; Zn 65: -0.74 -1.75 2.98; O 98: 3.66 -0.36 1.03; Ga 56: -2.99 1.89 0.19; O 119: 3.20 -2.48 -4.07; Ga 57: -0.53 3.57 -1.25; O 110: -2.40 -0.64 3.02; O 167: -0.79 0.92 -4.87; O 137: 0.62 -1.64 -5.43", "atoms": [{"line": "O 1s of atom 127", "is": "the most changed O within 4 Å", "neighbours_(and_how_many_O_each_metal_has)": "Ga at 1.82 Å (4 O), Ga at 1.84 Å (3 O), Ga at 1.88 Å (5 O)", "from_the_defect_Å": 2.59, "in_the_perfect_film": "Ga at 1.84 Å (4 O), Ga at 1.85 Å (4 O), Ga at 1.94 Å (5 O)", "moved_from_there_Å": 0.25, "initial-state_shift_in_r²SCAN_eV": -0.16, "of_which_the_change_from_the_perfect_film_eV": -0.37, "shift_with_the_hole_eV": {"r²SCAN": 0.04, "LAK": 0.04, "HSE06": 0.05}}, {"line": "Ga 2p of atom 0", "is": "the nearest metal to an H on metal", "neighbours": "O at 1.84, 1.84 and 1.87 Å; H at 1.55 Å; nearest metal Ga at 2.78 Å", "from_the_defect_Å": 1.55, "in_the_perfect_film": "O at 1.83, 1.83, 1.83 and 1.84 Å; nearest metal Ga at 2.76 Å", "moved_from_there_Å": 0.32, "initial-state_shift_in_r²SCAN_eV": 0.05, "of_which_the_change_from_the_perfect_film_eV": -0.03, "shift_with_the_hole_eV": {"r²SCAN": -0.1, "LAK": -0.13, "HSE06": -0.11}}, {"line": "Ga 2p of atom 54", "is": "the nearest metal to an H on metal", "neighbours": "O at 1.83, 1.83 and 1.88 Å; H at 1.62 and 2.17 Å; nearest metal Ga at 3.05 Å", "from_the_defect_Å": 1.62, "in_the_perfect_film": "O at 1.81, 1.82, 1.84 and 1.85 Å; nearest metal Ga at 3.00 Å", "moved_from_there_Å": 0.19, "initial-state_shift_in_r²SCAN_eV": 0.43, "of_which_the_change_from_the_perfect_film_eV": 0.3, "shift_with_the_hole_eV": {"r²SCAN": 0.23, "LAK": 0.21, "HSE06": 0.25}}], "other_atoms_within_4_Å": {"columns": "the atom (and its neighbours), its distance from the defect in Å, its initial-state shift in r²SCAN, and the change in that from the perfect film, in eV", "rows": ["Ga 59 (4 O and 1 H, was 4 O) 1.75 0.16 -0.09", "O 96 (Ga3) 2.43 0.83 -0.01", "O 155 (Ga3) 2.46 0.39 -0.12", "O 73 (Ga2Zn) 2.49 0.49 -0.09", "Ga 27 (4 O) 2.52 0.41 0.02", "O 161 (Ga3) 2.52 -0.18 -0.16", "O 86 (Ga3) 2.55 -0.01 -0.03", "O 152 (Ga3) 2.66 -0.11 -0.10", "O 104 (Ga3) 2.66 0.31 -0.21", "O 79 (Ga2Zn) 2.68 0.29 0.09", "O 142 (Ga3) 2.94 -0.13 -0.03", "O 83 (Ga3) 3.26 0.81 0.02", "Ga 35 (4 O) 3.31 0.34 -0.05", "Ga 14 (4 O) 3.34 0.15 -0.03", "O 77 (Ga3) 3.36 0.28 0.00", "O 158 (Ga2Zn) 3.39 0.27 0.00", "Ga 5 (4 O) 3.39 0.29 -0.06", "Ga 58 (6 O) 3.41 -0.28 -0.05", "Zn 69 (3 O) 3.44 0.28 0.08", "Ga 24 (5 O) 3.49 0.18 0.07", "Zn 65 (4 O) 3.53 0.37 0.03", "O 98 (Ga3) 3.54 -0.03 -0.05", "Ga 56 (4 O) 3.54 -0.10 -0.17", "O 119 (Ga3) 3.74 0.24 -0.04", "Ga 57 (4 O) 3.82 0.26 -0.01", "O 110 (Ga2Zn) 3.91 -0.04 0.02", "O 167 (GaZn2) 3.95 -0.88 0.02", "O 137 (Ga3Zn) 3.98 0.02 -0.02"]}, "initial-state_shifts_in_r²SCAN_of_the_cell's_101_O": {"mean_change_from_the_perfect_film_of_the_18_within_4_Å_eV": -0.06, "greatest_eV": {"here": 1.25, "at_the_same_sites_in_the_perfect_film": 1.24}, "number_over_+0.8_eV": {"here": 5, "at_the_same_sites_in_the_perfect_film": 4}}, "mean_seconds_for_one_hole_on_16_vCPUs,_with_the_last_two_starting_from_r²SCAN's_orbitals": {"the start in PBEsol": 309, "r²SCAN": 354, "LAK": 398, "HSE06": 3764}, "run_times": ["r²SCAN ground state, with core levels and field gradients, in VASP, 2 runs (174 to 175 atoms): 408 to 608 s each on 16 vCPUs (AMD EPYC, Intel Xeon).", "single points with a core hole in r²SCAN, then LAK, then HSE06, in VASP, 3 runs (175 atoms): 4,024 to 5,690 s each on 16 vCPUs (AMD EPYC, Intel Xeon).", "LAK ground state, with core levels and field gradients, in VASP (175 atoms): 677 s on 16 vCPUs (AMD EPYC).", "HSE06 ground state, with core levels and field gradients, in VASP (175 atoms): 8,038 s on 16 vCPUs (AMD EPYC)."]}